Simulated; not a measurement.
{"formula": "Ga2V3O8", "space_group": "C2/c", "property": "lattice thermal conductivity", "of": {"temperature_K": 300}, "method": {"name": "the phonons' Boltzmann equation with three-phonon, four-phonon and isotope scattering but none by spins, and wave-like tunnelling between branches, on forces from r²SCAN+U", "program": "The DFT code, phono3py 4.13 and FourPhonon 1.3, with our own scripts for the force constants", "known_error": "Our test against measurement left out runs that failed such a check."}, "notes": ["The forces are those of the ferrimagnetic state that was calculated, at 0 K. Heat that the spins carry is left out, and so is their scattering of phonons. That scattering would lower the lattice's part, above all where the spins are disordered. In our test at 300 K, MnF₂, MnO and MnTe, and NiO and Fe₂O₃ with a U, came out at 0.7 to 1.4 times their measured conductivities, but Cr₂O₃ at 3.4 times.", "The crystal is taken as perfectly ordered, and any mixing of its elements on one kind of site, as in a solid solution, would usually lower the conductivity, and greatly if their masses differ widely.", "An element's sites are numbered in the order in which the structure lists them.", "Wavevectors q are in the reciprocal axes of the conventional cell. After ≡ comes the shortest equivalent one.", "The remaining notes are on the crystal's structure and ground state.", "In our tests on oxides, the gap in r²SCAN with a U missed measured ones by 0.5 eV on average, and was about as often too wide as too narrow.", "r²SCAN+U can choose the wrong magnetic order, or give one to a crystal that really has none.", "With a U, an order of the d orbitals can distort a crystal far more than it really does."], "caution": "Some of these results are doubtful; see the notes after them.", "structure": {"cell": {"a": 5.902, "b": 11.497, "c": 8.255, "beta": 90.3}, "sites": [["Ga", "8f", 0.2472, 0.129, 0.3867], ["V", "4c", 0.25, 0.25, 0], ["V", "4e", 0, 0.3897, 0.25], ["V", "4e", 0, 0.8833, 0.25], ["O", "8f", 0.002, 0.3659, 0.4753], ["O", "8f", 0.0062, 0.1333, 0.9864], ["O", "8f", 0.24, 0.4974, 0.2397], ["O", "8f", 0.2488, 0.2582, 0.2464]], "relaxed_in": "r²SCAN+U (U = 1 eV on V)", "starting_structure": "a calculated one from the Alexandria database"}, "values": {"conductivity_W_per_m_K": null}, "ground_state": {"method": "r²SCAN+U", "program": "dft", "energy_above_hull_meV_per_atom": 27, "magnetic_order": "ferrimagnetic", "kind_of_order_is_decided_in_this_method": false}, "notes_on_the_results": {"notes": ["Those differ slightly, which adds to the error of any difference between the runs, and can by itself fail a check.", "The conductivity isn't settled, since the fitted force constants miss the cubic forces by 27.8%, where the limit is 25%. That is a failure of the fit, which in a magnet or a metal can come of the electrons changing their state as the atoms move.", "The solution itself came to 16.9 W/(m K), as a mean over directions. That and the figures below may be far off, and count as no values. The force constants were fitted to the forces in 68 randomly displaced supercells, with Born charges found by perturbation theory with PBEsol+U, on the crystal as relaxed in that, with a U of 2.4 eV on V.", "By direction, the solution came to 18.8 W/(m K) along a, 12.8 along b and 19.1 along c.", "The heat capacity is 2.82 MJ/(m³ K). In displacements as large as classical thermal motion's, the cubic forces are 17% of the harmonic ones. The strongest bonds set that figure, which says little of a loosely held atom. Over all the modes, most of which carry little heat, the phonons' widths are on average 1.1% of their frequencies. Four-phonon collisions make 3% of the scattering of those that carry the heat.", "Half of the heat is carried by phonons below 70 cm⁻¹, and nine tenths below 146, in a spectrum that reaches 774. Half is carried by free paths of over 120 nm, in modes that hold 0.58% of the heat capacity. Half is carried by phonons that are faster than 3.5 km/s, and half by those that live longer than 27 ps. These medians follow whichever modes still carry the heat, so more scattering can raise them.", "By frequency, 24% of the heat is carried below 50 cm⁻¹, and from there, in steps of 25 cm⁻¹, the shares are 30, 21, 10, 5, 2, 2 and 1%, with 5% above 225. By branch, counted from the lowest at each wavevector, the first 6 carry 25, 31, 25, 5, 4 and 1%, and the other 72 together 10%.", "These are the 8 modes with the largest shares of the heat on this mesh of 210 wavevectors, each with its number of equivalent wavevectors, its frequency, speed and lifetime, and their joint share: branch 3 at q = (0, 0, 1/5), ×2, 57 cm⁻¹, 6.9 km/s, 63 ps, 4.3%; branch 2 at q = (0, 0, 1/5), ×2, 33 cm⁻¹, 4.2 km/s, 140 ps, 3.4%; branch 3 at q = (0, 1/3, 0), ×2, 69 cm⁻¹, 6.8 km/s, 40 ps, 3.3%; branch 3 at q = (1/7, 0, 0), ×2, 60 cm⁻¹, 7.2 km/s, 43 ps, 3.1%; branch 1 at q = (0, 0, 1/5), ×2, 30 cm⁻¹, 3.7 km/s, 160 ps, 3.1%; branch 2 at q = (1/7, 0, 0), ×2, 34 cm⁻¹, 4.1 km/s, 130 ps, 3.1%; branch 2 at q = (1/7, 1/3, 0), ×4, 51 cm⁻¹, 3.9 km/s, 74 ps, 3.1%; branch 3 at q = (0, 1/3, 1/5), ×4, 89 cm⁻¹, 6.3 km/s, 26 ps, 2.9%. The modes nearest Γ also stand for the longer waves that the mesh misses, so their shares, and those of the lowest frequencies, depend on the mesh.", "It would be 3% higher without four-phonon scattering, the same with one isotope of each element, and the same by relaxation times. Tunnelling between modes gives 2% of it, or 0.39 W/(m K), which is left out of the shares of the heat above. Our own correction for the longest sound waves, which phono3py's mesh samples poorly, gives 19% of the conductivity. In grains of 100 nm, whose walls scatter every phonon, it is 7.85 W/(m K), or 46% as much. That includes 0.40 W/(m K) of tunnelling, which was calculated again with the walls' scattering added to the modes' widths. Of the heat in those grains, tunnelling aside, half is carried below 94 cm⁻¹ and nine tenths below 229, and the lowest three branches carry 63%. With tunnelling, the conductivity within such a grain is 9.47 W/(m K) along a, 5.41 along b and 8.66 along c.", "By the fitted force constants, the lowest optical mode at Γ is 110 cm⁻¹, moving the atoms mostly along b, with 52% of its kinetic energy on Ga, 32% on V (18% on V2 and 15% on V3) and 15% on O; and the lowest mode of the waves that double the cell, at the zone-boundary point q = (1, 0, 0) ≡ (0, 1, 0), is 71 cm⁻¹, moving the atoms mostly along a, with 39% of its kinetic energy on V (15% on V2 and 13% on V3), 34% on Ga and 27% on O. A mode can be low because its atoms are heavy, so these shares needn't show which atom is held most loosely.", "A separate calculation of its harmonic spectrum, by frozen waves, found no imaginary mode at its own wavevectors.", "The remaining notes are on the crystal's structure and ground state.", "The crystal's relaxation began in space group Cmce with 26 atoms in the primitive cell, and didn't keep that symmetry.", "The magnetic order is undecided, since the lowest states are too close to rank with confidence.", "The gap depends on the order: in r²SCAN+U and on the same k-points, another state, with opposed spins and no net moment, has a gap that is 0.11 eV wider.", "Against the structure on which the magnetic orders were first compared, the lowest one's relaxation shifts atoms by up to 0.07 Å."]}, "run_times": {"this_property": ["Drawing of randomly displaced supercells: 3 s on 4 vCPUs (AMD EPYC).", "r²SCAN+U single point, 72 runs (spin-polarised): from 2.2 min (78 atoms, 3×3×3 k-mesh) to 26 min (130 atoms, 48 k-points) on 16 vCPUs, summing to 8.9 h.", "r²SCAN+U single point (130 atoms, 20 k-points, spin-polarised): 11 min on 32 vCPUs (AMD EPYC).", "r²SCAN+U single point (104 atoms, 24 k-points, spin-polarised): 49 min on 16 vCPUs (AMD EPYC).", "PBEsol+U single point, 2 runs (26 atoms, 45 k-points, spin-polarised): 25 to 26 s each on 4 vCPUs (AMD EPYC).", "PBEsol+U single point, 2 runs (26 atoms, spin-polarised): 25 s (160 k-points) and 31 s (192 k-points) on 16 vCPUs (AMD EPYC).", "PBEsol+U search for the lowest filling of the orbitals (26 atoms, 12 k-points, spin-polarised, light settings): 3.0 min on 4 vCPUs (AMD EPYC).", "PBEsol+U relaxation (26 atoms, 60 k-points, spin-polarised, 8 steps): 32 s on 16 vCPUs (AMD EPYC).", "PBEsol+U single point with band energies, 3 runs (26 atoms, 160 k-points, spin-polarised): from 22 s (bands at 15 k-points) to 55 s (bands at 147 k-points) on 16 vCPUs (AMD EPYC), summing to 1.8 min.", "PBEsol+U DFPT permittivity and Born charges with their ground state (26 atoms, 160 k-points, further k-points of its own for the field's response, spin-polarised): 4.5 min on 16 vCPUs (AMD EPYC).", "phono3py and FourPhonon, phonon Boltzmann transport with three-phonon scattering and randomly sampled four-phonon processes, after a fit of force constants to given forces (26 atoms, 210 three-phonon q-points): 6.3 min on 16 vCPUs (Intel Xeon).", "Together these used 165 vCPU-hours."]}}